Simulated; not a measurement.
{"formula": "Ba2MgAsP", "space_group": "Cmc2_1", "property": "relaxed structure and formation energy", "method": {"name": "r²SCAN+rVV10", "program": "dft", "known_error": "On compounds with a large volume per atom in our tests, it missed measured formation enthalpies by 0.06 eV per atom and volumes by 1.7% on average. Its competing phases and elements may have used any of our builds. Put on one zero, their energies agreed within 0.13 meV per atom in nine of ten, but about one magnetic run in fifty ended in another state."}, "notes": ["A learned potential took the relaxation's first steps, and DFT finished it. No distortion of lower symmetry was looked for, except any that an order of spins or orbitals brings, so the crystal may be unstable against one.", "The hull is built from a list of measured and predicted phases of these elements, in the same method. Most of those were relaxed by a learned potential and then loosely by DFT, which in a few left the potential's cell as it was.", "A label such as Ba1 counts that element's sites, in the structure's order.", "The formation energy is relative to bcc Ba, hcp Mg, grey As and black P (measured enthalpies usually start from red P or else from white P, which lies higher).", "Our list of phases has no other structure of this formula, so none was compared."], "caution": "Some of these results are doubtful; see the notes after them.", "structure": {"cell": {"a": 4.509, "b": 17.039, "c": 8.137}, "sites": [["Ba", "4a", 0, 0.0446, 0], ["Ba", "4a", 0, 0.2064, 0.3359], ["Mg", "4a", 0, 0.4058, 0.1432], ["As", "4a", 0, 0.4427, 0.8047], ["P", "4a", 0, 0.1666, 0.7128]], "relaxed_in": "r²SCAN+rVV10", "before_relaxation": {"source": "a calculated one from the Open Quantum Materials Database", "space_group": "Cmc2_1", "cell": {"a": 4.538, "b": 17.187, "c": 8.244}, "sites": [["Ba", "4a", 0, 0.044, 0], ["Ba", "4a", 0, 0.2072, 0.3442], ["Mg", "4a", 0, 0.4053, 0.1465], ["As", "4a", 0, 0.4416, 0.8065], ["P", "4a", 0, 0.1669, 0.7164]]}}, "values": {"formation_energy_eV_per_atom": -1.243, "energy_above_hull_meV_per_atom": 1, "cohesive_energy_eV_per_atom": 3.82, "band_gap_eV": 1.09, "gap_is_direct": false, "least_direct_gap_eV": 1.29, "density_g_per_cm3": 4.3, "volume_Å3_per_atom": 31.26, "magnetic_order": "none", "dimensions_of_bonding": 3, "is_polar": true, "nearest_neighbours_Å": {"Mg–P": 2.63, "Mg–As": 2.82, "Ba–P": 3.13}, "neighbours": {"Ba1": "1 P at 3.13 Å and 4 As (2 at 3.26 and 2 at 3.36 Å) [distorted BaPAs₄ square pyramid; 1 more P at 3.99 Å]", "Ba2": "3 P (1 at 3.14 and 2 at 3.28 Å) and 2 As at 3.41 Å [distorted BaP₃As₂ square pyramid]", "Mg": "2 P at 2.63 Å and 2 As at 2.82 and 2.90 Å [MgP₂As₂ tetrahedron, angles 104 to 118°]", "As": "2 Mg at 2.82 and 2.90 Å (130° apart) and 6 Ba (2 at 3.26, 2 at 3.36 and 2 at 3.41 Å)", "P": "2 Mg at 2.63 Å (118° apart) and 4 Ba (1 at 3.13, 1 at 3.14 and 2 at 3.28 Å)"}, "shortest_distances_of_other_pairs_Å": {"Ba–Mg": 3.47, "Ba–Ba": 3.88}, "lowest_mixture_of_other_formulas": [{"formula": "Ba2MgAs2", "space_group": "Ibam", "share_of_atoms": 0.5, "formation_energy_eV_per_atom": -1.275, "structure_is_by_analogy": true}, {"formula": "Ba2MgP2", "space_group": "Ibam", "share_of_atoms": 0.5, "formation_energy_eV_per_atom": -1.214, "structure_is_from": "our own calculations"}], "energy_above_that_mixture_meV_per_atom": 1}, "notes_on_the_results": {"notes": ["Through its 4 As and 1 P, Ba1 shares edges with 6 Ba and 4 Mg, and corners with 11 Ba (Ba–P/As–Ba 102 to 151°) and 2 Mg. Through its 2 As and 3 P, Ba2 shares edges with 4 Ba and 3 Mg, and corners with 11 Ba (Ba–P/As–Ba 99 to 151°) and 4 Mg. Through its 2 As and 2 P, Mg shares edges with 7 Ba, and corners with 6 Ba and 4 Mg (Mg–P/As–Mg 118 to 130°).", "No moments survive from a start with parallel spins.", "The band gap is indirect, from Γ to the zone-boundary point k = (0, 1, 0). The least direct gap lies at the zone-boundary point k = (0, 1, 0). Here k is in the reciprocal axes of the conventional cell.", "At its size, the gap in r²SCAN+rVV10 is typically 20 to 40% too narrow, by our tests, and can be under half the real one."]}, "run_times": {"relaxation_and_ground_state": ["The learned potential PET-MAD, first guess at the structure, which DFT may not use (10 atoms): 10 s on 4 vCPUs (AMD EPYC).", "r²SCAN+rVV10 single point, 2 runs (10 atoms): 22 s (45 k-points, spin-polarised) and 23 s (144 k-points) on 4 vCPUs (AMD EPYC).", "r²SCAN+rVV10 relaxation (10 atoms, 45 k-points, 5 steps): 9 s on 16 vCPUs (AMD EPYC).", "r²SCAN+rVV10 single point with band energies (10 atoms, 45 k-points, bands at 62 k-points): 10 s on 16 vCPUs (AMD EPYC).", "r²SCAN+rVV10 single point with band energies (10 atoms, 45 k-points, bands at 17 k-points): 18 s on 4 vCPUs (AMD EPYC).", "Together these used 9.9 vCPU-minutes."]}}